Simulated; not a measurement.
{"formula": "Li2TiV3O8", "space_group": "R-3m", "property": "plasma frequency and Fermi velocity", "method": {"name": "r²SCAN+U (U = 1.4 eV on Ti and 1 eV on V)", "program": "The DFT code and BoltzTraP2 26.3.1", "known_error": "In our tests on 28 metals, its plasma frequencies missed the measured ones by 13% in the median and were mostly too high, most of all in the magnets Fe and FeSn, at 1.7 and 2.6 times the measured."}, "notes": ["BoltzTraP2 interpolated the bands from 2736 irreducible k-points. The sums over the Fermi surface are at 300 K, without spin–orbit coupling. The plasma frequency is Drude's, unscreened. All electrons are taken to have one mean free path λ, which isn't calculated. Correlations that make electrons heavier are left out.", "These figures depend on the U, and this method can leave a real Mott insulator metallic.", "These are the figures of the magnetic order that is given, and can change much with that order.", "The remaining notes are on the crystal's structure and ground state.", "r²SCAN+U can choose the wrong magnetic order, or give one to a crystal that really has none."], "caution": "Some of these results are doubtful; see the notes after them.", "values": {"plasma_frequency_eV": 0.5, "rms_fermi_velocity_1e5_m_per_s": 1.29, "resistivity_times_mean_free_path_1e-16_ohm_m2": 270, "lowest_plasma_frequency_eV": 0.45, "highest_plasma_frequency_eV": 0.52, "resistivity_times_mean_free_path_along_best_axis_1e-16_ohm_m2": 261, "resistivity_times_mean_free_path_along_worst_axis_1e-16_ohm_m2": 290, "spin_polarisation_of_current_percent": 100}, "structure": {"cell": {"a": 5.875, "c": 14.397}, "sites": [["Li", "6c", 0, 0, 0.3739], ["Ti", "3a", 0, 0, 0], ["V", "9d", 0.5, 0, 0.5], ["O", "6c", 0, 0, 0.2379], ["O", "18h", 0.1506, 0.8494, 0.0864]], "relaxed_in": "r²SCAN+U (U = 1.4 eV on Ti and 1 eV on V)", "starting_structure": "a calculated one from the Materials Project"}, "ground_state": {"method": "r²SCAN+U", "program": "dft", "energy_above_hull_meV_per_atom": 17, "magnetic_order": "ferromagnetic", "kind_of_order_is_decided_in_this_method": false}, "notes_on_the_results": {"notes": ["The plasma frequency is 0.52 eV in the ab plane and 0.45 along c, with a root mean square of 0.50.", "The resistivity times λ is 261 × 10⁻¹⁶ Ω m² in the ab plane and 290 along c, with a harmonic mean of 270.", "The mean plasma frequency is 0.50 eV for the majority spin and 0.00 eV for the minority spin, which add in squares. In these sums the two spins have 0.06 and 0.00 states per eV and atom. With one relaxation time, the current's spin polarisation is 100%, in favour of the majority spin.", "In this method it has few carriers, whose number rests on a slight overlap of the bands, so these figures are only rough.", "The remaining notes are on the crystal's structure and ground state.", "Another structure of this formula, one from the Materials Project in space group P4_32_12, lies 9 meV per atom below the crystal.", "The magnetic order is undecided, since the lowest states are too close to rank with confidence.", "The crystal comes out as a metal with its U, which suits insulators: a U favours moments, and an order of charges or orbitals that would open a gap can be missed."]}, "run_times": {"this_property": ["r²SCAN+U single point with band energies, 13 runs (14 atoms, 9×9×9 k-mesh, spin-polarised): from 13 s (bands at 65 k-points) to 39 s (bands at 320 k-points) on 16 vCPUs, summing to 5.8 min.", "BoltzTraP2, band interpolation and Boltzmann transport, 5 runs (14 atoms, 5 bands): from 2 s (65 irreducible k-points) to 50 s (2,736 irreducible k-points) on 4 vCPUs (AMD EPYC), summing to 66 s.", "Together these used 97 vCPU-minutes."]}}